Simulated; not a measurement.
{"formula": "Bi2MgTiO6", "space_group": "P1", "property": "second-order optical susceptibility", "method": {"name": "r²SCAN perturbation theory to third order, for the electrons at low frequency with the ions held", "program": "The DFT code, with our own scripts for the figures over directions", "known_error": "In our tests on 17 crystals with gaps over 1.5 eV in r²SCAN, a main entry was typically 15% from the one measured with infrared light and at worst 3 times it, in NaNO₂, and small entries were far rougher."}, "notes": ["The response has local fields but no excitons, and keeps r²SCAN's own gap, which is about 3.3 eV on its k-mesh, though a mesh can miss the band edges.", "d is half of χ⁽²⁾, in Voigt's notation with x along a and y in the plane of a and b. Symmetry, and Kleinman's at low frequency, gives the entries that aren't listed, and all change sign in the inverted crystal.", "A powder's d is Kurtz and Perry's root mean square over orientations, which ignores phase matching. The largest d is a size, without its sign.", "Where a cation has a lone pair, as Pb, Bi and Sn can, r²SCAN can greatly overstate the polar distortion, as it did in PbTiO₃ and Sn₂P₂S₆.", "The tests that give the known error had no compound of Bi.", "The values leave out spin–orbit coupling.", "The remaining notes are on the crystal's structure and ground state.", "With spin–orbit coupling a gap in r²SCAN is usually too narrow, so it needn't be nearer the real one than the gap without."], "values": {"powder_d_pm_per_V": 6.49, "largest_d_with_pump_and_harmonic_polarised_alike_pm_per_V": 11.0, "light_polarised_for_that_d": "at θ = 73° from z and φ = −118° from x", "d_pm_per_V": {"d11": 7.56, "d22": 7.17, "d32": -3.38, "d31": -3.33, "d12": 3.17, "d33": -2.36, "d16": 0.58, "d23": 0.38, "d14": 0.36, "d13": 0.18}, "refractive_indices_for_light_polarised": {"at θ = 16° from z and φ = −176° from x": 2.139, "at θ = 79° from z and φ = 53° from x": 2.24, "at θ = 78° from z and φ = −39° from x": 2.301}, "miller_ratio_pm_per_V": 0.104}, "structure": {"cell": {"a": 5.42, "b": 5.426, "c": 5.935, "alpha": 62.75, "beta": 64.53, "gamma": 88.65}, "sites": [["Bi", "1a", 0, 0, 0], ["Bi", "1a", 0.4697, 0.5579, -0.0047], ["Mg", "1a", 0.3232, 0.8434, 0.4232], ["Ti", "1a", 0.8179, 0.3208, 0.409], ["O", "1a", 0.1292, 0.644, 0.3057], ["O", "1a", 0.144, 0.1694, 0.2811], ["O", "1a", 0.1557, 0.6868, 0.8373], ["O", "1a", 0.6428, 0.646, 0.3012], ["O", "1a", 0.6451, 0.1497, 0.2929], ["O", "1a", 0.6525, 0.1139, 0.7907]], "relaxed_in": "r²SCAN", "starting_structure": "a calculated one from the Alexandria database"}, "ground_state": {"method": "r²SCAN", "program": "dft", "energy_above_hull_meV_per_atom": 25, "magnetic_order": "none"}, "notes_on_the_results": {"notes": ["Miller's ratio is the powder's d over the cube of the mean linear susceptibility. The run bounds its own numerical error at 0.01 pm/V in an entry of d.", "The remaining notes are on the crystal's structure and ground state.", "Another structure of this formula, one from the Materials Project in space group R3, lies 11 meV per atom below the crystal.", "Without spin–orbit coupling, a wide gap in r²SCAN of an oxide of Bi is typically within about 10% of the measured edge of absorption."]}, "run_times": {"this_property": ["r²SCAN DFPT Raman tensors and χ⁽²⁾ with their ground state (10 atoms, 3×3×3 k-mesh, 4×4×4 k-mesh for the density and further k-points of its own for the field's response): 3.6 min on 16 vCPUs (Intel Xeon)."]}}